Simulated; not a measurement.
{"formula": "Mn2CoRh9", "space_group": "P4/mmm", "property": "electric field gradients and quadrupole couplings", "method": {"name": "r²SCAN", "program": "dft", "known_error": "In our tests on 74 crystals, none a known magnet or with a U, 83 quadrupole couplings lay typically 10% from the measured ones, but small ones can be far off, and in four salts with nearly degenerate d orbitals Fe's Mössbauer splittings were mostly 1.6 to 3 times too large."}, "notes": ["The gradients are for atoms at rest. Vzz is the tensor's principal value of largest size. A coupling is the size of eQVzz/h, for the isotope's tabulated quadrupole moment Q (Stone, IAEA, INDC(NDS)-0833, 2021). A site's number counts its element's sites in the structure's order.", "The gradients are those of the magnetic state, whose order, uneven filling of the orbitals or slight distortion can give a site a gradient or an asymmetry that the structure's symmetry forbids. Where it makes a site's atoms differ, the largest is given. An NQR line leaves out the hyperfine field of that order, which would split it.", "The remaining notes are on the crystal's structure and ground state.", "r²SCAN puts the magnetic metals Cr, Fe and Co too low in energy beside many of their compounds, so one that has been made can seem unstable, most of all where that element is among its competing phases.", "r²SCAN can give a metal moments that are too large, or that the real one lacks, and can choose the wrong order."], "caution": "Some of these results are doubtful; see the notes after them.", "values": {"sites": {"Mn": {"Vzz_1e21_V_per_m2": -0.6, "asymmetry": 0.0, "isotope": "55Mn", "quadrupole_coupling_size_MHz": 4.8, "highest_NQR_line_MHz": 1.44}, "Co": {"Vzz_1e21_V_per_m2": 3.46, "asymmetry": 0.0, "Vzz_axis": "along c", "isotope": "59Co", "quadrupole_coupling_size_MHz": 35.2, "highest_NQR_line_MHz": 7.54}, "Rh1": {"Vzz_1e21_V_per_m2": null}, "Rh2": {"Vzz_1e21_V_per_m2": null}, "Rh3": {"Vzz_1e21_V_per_m2": -1.55, "asymmetry": 0.0}, "Rh4": {"Vzz_1e21_V_per_m2": -0.75, "asymmetry": 0.23}}}, "structure": {"cell": {"a": 3.781, "c": 11.368}, "sites": [["Mn", "2g", 0, 0, 0.3314], ["Co", "1a", 0, 0, 0], ["Rh", "1c", 0.5, 0.5, 0], ["Rh", "2e", 0, 0.5, 0.5], ["Rh", "2h", 0.5, 0.5, 0.3323], ["Rh", "4i", 0, 0.5, 0.1623]], "relaxed_in": "r²SCAN", "starting_structure": "a calculated one from the Alexandria database"}, "ground_state": {"method": "r²SCAN", "program": "dft", "energy_above_hull_meV_per_atom": 20, "magnetic_order": "antiferromagnetic"}, "notes_on_the_results": {"notes": ["In 10²¹ V/m², Vzz comes out as +0.3 (asymmetry 0.00) at Rh1 and +0.43 (asymmetry 0.08) at Rh2. That isn't given as a value, since it changes much with the k-points.", "By Löwdin's projections, Co's d orbitals hold 7.55 electrons, and dxy + dx²−y² − (dxz + dyz)/2 − dz² is +0.13, with z along the axis of Vzz. These counts move charge from anions to cations, so they compare only between sites with like neighbours, and to about 0.03 electron. A positive imbalance makes Vzz more positive, but uneven p orbitals, which aren't counted, often outweigh it.", "At Mn, Rh3 and Rh4, a coarser mesh of k-points may change the gradient by up to a quarter, or by 0.04 × 10²¹ V/m² where it is small."]}, "run_times": {"this_property": ["r²SCAN single point with electric field gradients, 2 runs (24 atoms, spin-polarised): 58 s (324 k-points) and 2.0 min (576 k-points) on 16 vCPUs.", "r²SCAN single point (24 atoms, 324 k-points, spin-polarised): 83 s on 16 vCPUs (AMD EPYC).", "Together these used 70 vCPU-minutes."]}}